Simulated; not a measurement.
{"property": "migration barrier of a dopant or an impurity", "host": "ZrSiO4", "host_structure": "zircon-type", "guest": "F", "defect": "interstitial F", "charge": -1, "unpaired_electrons": 0, "choice_of_charge": "A rough first look in r²SCAN tried the charges +1 and −1. This one was taken as the lowest of those over part of the gap. It needn't be the stable one at a given Fermi level.", "definition": "The highest point of the lowest path that was found on which the guest can travel without end in at least one direction, counted from the defect's lowest form (a form is a relaxed local minimum), at a fixed charge and spin. As for diffusion in equilibrium, the path needn't pass through that form, though a guest that starts there has to get out of it first. The guest may take a host atom's site while that atom stays beside it (within 3.3 Å for the lowest form, unless the path has a lower one, and about 4.7 Å on the way, or 0.3 Å more in the larger cell). It leaves out the energy to form the defect, and any trapping at others.", "method": "Plane-wave PAW DFT in our DFT code, on the host's r²SCAN lattice, with the supercell fixed and all atoms free. Forms were relaxed from many starts and joined by climbing-image elastic bands, in r²SCAN at 420 eV, in 96 sites with one mean-value k-point. The search then went on from its low forms and hops in 324 sites with the Γ point. In all it took 95 relaxations and 71 bands in r²SCAN. r²SCAN's barrier is from single points on the deciding structures, at 520 eV with one mean-value k-point. HSE06's adds to each of those the change from r²SCAN to HSE06 in the 96-site cell, where both relaxed the forms and the bands. HSE06 had no search of its own. The barrier has no spin polarisation. Single points at 420 eV, with the searches' k-points, then tested the lowest form and the highest saddle against r²SCAN's triplet and, if that lay under 2.5 eV above, against a start with opposite spins. Warnings about magnetism can come from those. A charged cell has a uniform background, and no correction, which would nearly cancel in a barrier. There is no zero-point, thermal, spin–orbit or added dispersion term.", "known_errors": "Against measured barriers of interstitials, r²SCAN missed 13 in covalent semiconductors, mostly silicon, by 0.11 eV on average (at worst 0.75 too low); 5 of H, Li and He in TiO₂, SnO₂ and In₂O₃ by 0.42 eV on average (at worst 1.15 too low); and 10 loosely measured ones, most in nitrides, by 0.43 eV on average (at worst 1.15 too low). HSE06 did about as well. None was of a halogen or in HfO₂, ZrO₂ or Al₂O₃, and a measured barrier can include trapping or be along a harder direction. The search can miss a lower form or path. A second one, with other random starts and twice the effort, moved 3 of 97 barriers by over 0.1 eV. VASP, on the same structures, came within 0.02 eV of 18 r²SCAN barriers of closed-shell defects in hosts with a gap, on average, and 0.11 at worst.", "migration_barrier_eV": {"r2SCAN": 0.13, "HSE06": 0.06}, "r2SCAN_barrier_is_for_travel": "along [0 0 1]", "directions": {"about": "These are r²SCAN's as relaxed, and those by extent count from form A. Directions and planes are in the conventional cell, and stand for their equivalents, which together may span more dimensions than one path does. All but the lowest had a lighter search, and so are upper bounds.", "r2SCAN_barriers_by_extent_of_travel_eV": {"along [0 0 1]": 0.13, "in all three dimensions": 0.38}}, "path": {"about": "Structures and energies here are r²SCAN's as relaxed, before the final single points, and energies count from form A. A letter stands for all of a form's copies by symmetry, and a hop may be taken either way. Up to five of the lowest forms are listed, with those on the path. Other atoms than those named may lie well off their sites.", "forms": {"A": {"r2SCAN_energy_eV": 0.0, "is": "F between the sites. Nearest to the guest are 2 Zr at 2.17 Å, 4 O at 2.26 to 2.28 Å, 2 O at 2.64 to 2.65 Å and 2 Si at 2.69 to 2.70 Å."}, "B": {"r2SCAN_energy_eV": 0.07, "is": "F between the sites. Nearest to the guest are 1 Si at 1.73 Å and 1 O at 2.15 Å."}, "C": {"r2SCAN_energy_eV": 0.12, "is": "F between the sites. Nearest to the guest are 2 Si at 1.84 to 1.85 Å and 4 O at 2.21 Å."}}, "hops": [{"hop": 1, "between": ["B", "B"], "largest_moves": "F by 1.6 Å", "r2SCAN_energies_along_it_eV": [0.07, 0.13, 0.13, 0.1, 0.07], "is_the_highest": true}, {"hop": 2, "between": ["B", "B"], "largest_moves": "F by 0.6 Å", "r2SCAN_energies_along_it_eV": [0.07, 0.09, 0.1, 0.08, 0.07]}], "a_sequence_of_hops_that_repeats": [1, 2], "at_the_highest_saddle": "Nearest to the guest are 1 Si at 1.77 Å, 1 Si at 2.05 Å and 1 O at 2.17 Å.", "r2SCAN_top_of_the_lowest_path_found_that_passes_through_A_as_relaxed_eV": 0.18}, "r2SCAN_as_relaxed_by_sites_in_the_supercell_eV": {"96": 0.14, "324": 0.13, "96, for the larger cell's form and saddle": 0.14}, "structures": {"about": "The cells are the host's r²SCAN ones. The atoms are those within 4.5 Å of the guest, in Å from it, as r²SCAN relaxed them. The saddle needn't lie beside the lowest form.", "space_group": "I4_1/amd (141)", "conventional_cell_ang": [[6.624, 0.0, 0.0], [0.0, 6.624, 0.0], [0.0, 0.0, 5.988]], "supercell_ang": [[-9.935, 9.935, 8.982], [9.935, -9.935, 8.982], [9.935, 9.935, -8.982]], "lowest_form": ["F 0.00 0.00 0.00", "Zr 1.57 -1.34 -0.70", "Zr -1.56 -1.34 0.71", "O -2.08 0.81 0.38", "O 2.08 0.80 -0.36", "O -0.44 -1.82 -1.28", "O 0.45 -1.81 1.30", "O -0.46 1.90 -1.77", "O 0.46 1.90 1.78", "Si -1.72 1.94 -0.72", "Si 1.72 1.94 0.74", "O 1.58 -0.16 -2.64", "O -1.57 -0.16 2.65", "Si -1.66 -1.48 -2.27", "Si 1.67 -1.48 2.29", "O -2.85 -1.36 -1.18", "Zr 1.68 1.94 -2.21", "O 2.86 -1.36 1.20", "Zr -1.68 1.94 2.23", "O -1.63 3.18 0.33", "O 1.64 3.18 -0.31", "O -1.61 -0.21 -3.29", "O 1.62 -0.20 3.31", "O -1.71 -3.49 0.36", "O 1.71 -3.49 -0.34", "O -2.88 1.99 -1.86", "O 2.89 1.99 1.87", "O 1.71 -2.60 -2.67", "O -1.70 -2.60 2.69", "O -3.72 -1.38 1.17", "O 3.73 -1.38 -1.15", "Si 1.64 -1.38 -3.72", "Si -1.64 -1.38 3.74", "Zr -1.65 1.91 -3.71"], "highest_saddle": ["F 0.00 0.00 0.00", "Si 0.72 1.54 0.49", "Si 0.71 -1.65 -0.98", "O 1.09 0.53 1.80", "O -0.48 -2.16 0.02", "O -0.44 2.08 -0.62", "O 0.76 -0.48 -2.16", "O 1.97 -1.63 0.08", "O 1.97 1.60 -0.59", "O -2.50 0.46 0.90", "Zr 0.81 -1.63 2.00", "O -2.46 -0.44 -1.42", "Zr -2.48 -1.67 0.47", "Zr 0.79 1.69 -2.49", "O -1.28 -1.60 2.40", "Zr -2.47 1.69 -1.00", "O 0.76 2.85 1.55", "O -1.30 1.66 -2.94", "Si -2.52 1.67 1.99", "O 0.85 -2.87 -2.10", "O -1.29 1.66 3.06", "Si -2.53 -1.65 -2.51", "Zr 0.84 1.68 3.50", "O -2.56 2.90 0.94", "O 0.78 -0.43 3.96", "O 2.89 -1.67 2.42", "O -2.61 -2.89 -1.46", "O -1.31 -1.69 -3.59", "O 0.85 -3.77 1.61", "O 4.09 0.45 0.94", "O 4.10 -0.43 -1.42", "Zr 0.80 -1.65 -3.99", "Zr 4.08 -1.64 0.49", "O 2.88 1.67 -2.93", "O 0.86 3.80 -2.13"]}, "warnings_in_any_run_including_those_set_aside": {"cutoff_below_recommended": "The cutoff of 420 eV is below the recommended 500 eV.", "changed_orbitals": "An atom's p, d or f electrons moved to other orbitals or atoms between two SCF runs.", "neb_end_point": "The first end point is at least 0.007 eV higher than another geometry on the same side of the energy maximum, so the barrier from this end point is underestimated.", "lost_moment": "An atom or the cell lost its initial magnetic moment."}, "run_times": ["a first look at one charge, with several r²SCAN relaxations side by side, in our DFT code (97 atoms): 168 s on 16 vCPUs (AMD EPYC).", "a stretch of the search, which is many r²SCAN relaxations and elastic bands, in our DFT code, 3 runs (97 to 325 atoms): 181 to 6,125 s each on 16 vCPUs (AMD EPYC).", "r²SCAN single point, in our DFT code, 2 runs (97 atoms): 20 to 25 s each on 16 vCPUs (AMD EPYC).", "r²SCAN single point, at the higher cutoff and on the finer mesh, in our DFT code, 7 runs (325 atoms): 100 to 134 s each on 16 vCPUs (AMD EPYC).", "relaxations in r²SCAN and then in HSE06, in our DFT code, 3 runs (97 atoms): 72 to 96 s each on 16 vCPUs (AMD EPYC).", "elastic bands in r²SCAN and then in HSE06, with their ends' relaxations, in our DFT code, 4 runs (97 atoms): 236 to 380 s each on 16 vCPUs (AMD EPYC).", "HSE06 single point, in our DFT code (97 atoms): 47 s on 16 vCPUs (AMD EPYC).", "r²SCAN single points that test a closed shell against spin-polarised states, in our DFT code, 3 runs (97 to 325 atoms): 58 to 274 s each on 16 vCPUs (AMD EPYC)."]}